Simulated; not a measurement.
{"formula": "YMg2Cu3", "space_group": "P6_3/mmc", "property": "orbital make-up of the electronic states", "method": {"name": "r²SCAN, with Löwdin's projections of the states", "program": "our DFT code", "known_error": "In our tests on 61 crystals, our DFT code and VASP agreed within 0.05 eV on a centre and 1 point on a share nine times in ten, but another choice of orbitals often changes a share by 10 to 60% of itself, and typically moves a centre by 0.1 eV, or by 0.3 for an early metal's d and 0.7 for a metal's p."}, "notes": ["Our DFT code projects the states on free atoms' orbitals, made orthogonal by Löwdin's method, and our own script averages over energy, so counts and shares are approximate.", "A shell's centre is the mean energy of the middle 80% of its filled states, over all its element's atoms, and its marks are the means around their 10% and 90% points. Its count includes its share of the bonds, so a formally empty shell has one too.", "Energies are from the Fermi level, and states are counted down to −12 eV, or −17 for Y 4d. A shell may have gaps between its marks, so its centre is a mean and needn't be a level. Weight in a distant band can pull a mark far out, and the centre too.", "Densities of states are of both spins, and are converged to about 5%, except beside narrow peaks and in dips. Those at the Fermi level are averaged over about 0.1 eV, so beside a steep edge they take in its tail.", "The d shell of Y is wide enough to take in part of the neighbours' states, so its weight in the filled states and at the Fermi level can be too high."], "caution": "Some of these results are doubtful; see the notes after them.", "structure": {"cell": {"a": 4.481, "c": 12.132}, "sites": [["Y", "2b", 0, 0, 0.25], ["Mg", "4f", "1/3", "2/3", 0.0713], ["Cu", "2a", 0, 0, 0], ["Cu", "4f", "1/3", "2/3", 0.6444]], "relaxed_in": "r²SCAN", "starting_structure": "a calculated one from the Alexandria database"}, "values": {"filled_shells": {"Y 4d": {"electrons_per_atom": 2.5, "centre_eV": -2.0, "lower_mark_eV": -4.3, "upper_mark_eV": -0.2}, "Cu 3d": {"electrons_per_atom": 9.8, "centre_eV": -3.13, "lower_mark_eV": -3.7, "upper_mark_eV": -2.5}}, "states_at_the_fermi_level_per_eV_per_atom": 0.5, "mean_states_per_eV_per_atom_in_ranges_from_the_fermi_level": {"−1.5 to 0 eV": 0.43, "−0.3 to 0 eV": 0.48, "0 to 0.3 eV": 0.54, "0 to 1.5 eV": 0.42}, "shares_at_the_fermi_level_percent": {"Y 4d": 41, "Cu 3d": 8, "the rest": 51}, "states_at_the_fermi_level_per_eV_per_atom_of_its_element": {"Y 4d": 1.24, "Cu 3d": 0.077}}, "ground_state": {"method": "r²SCAN", "program": "our DFT code", "energy_above_hull_meV_per_atom": 64, "magnetic_order": "none"}, "notes_on_the_results": {"notes": ["Within 1.5 eV of the Fermi level the density of states, per eV and atom and averaged over about 0.1 eV, is highest (0.53) at +0.20 eV. Within 1.5 eV of the Fermi level it is lowest (0.29) at −1.20 eV.", "The rest of the states lies in shells that aren't named, such as most elements' outer s, or in no orbital, as between the atoms. At the Fermi level it is so large that the named shells are a poor description. Most metals' empty p shells aren't projected on, so their neighbours' counts and shares take in part of that weight."]}, "run_times": {"this_property": ["Our DFT code, r²SCAN single point with density of states (12 atoms, 243 k-points, 1,734-point k-mesh for the density of states): 19 s on 16 vCPUs (Intel Xeon)."]}}